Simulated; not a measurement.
{"formula": "Ni2CrSe6", "space_group": "C2/m", "property": "electric field gradients and quadrupole couplings", "method": {"name": "r²SCAN+rVV10", "program": "our DFT code", "known_error": "In our tests on 74 crystals, none a known magnet or with a U, 83 quadrupole couplings lay typically 10% from the measured ones, but small ones can be far off, and in four salts with nearly degenerate d orbitals Fe's Mössbauer splittings were mostly 1.6 to 3 times too large."}, "notes": ["The gradients are for atoms at rest. Vzz is the tensor's principal value of largest size. A coupling is the size of eQVzz/h, for the isotope's tabulated quadrupole moment Q (Stone, IAEA, INDC(NDS)-0833, 2021). A site's number counts its element's sites in the structure's order.", "The gradient at Ni is less sure than the known error says. In our repeats of gradients over 0.3 × 10²¹ V/m² that passed our other checks, our DFT code's and VASP's sizes differed by over a quarter at 17 of 48 sites of Ni and 12 of 44 of Ir, against 4% of all others.", "The gradients are those of the magnetic state, whose order, uneven filling of the orbitals or slight distortion can give a site a gradient or an asymmetry that the structure's symmetry forbids. Where it makes a site's atoms differ, the largest is given. An NQR line leaves out the hyperfine field of that order, which would split it.", "The remaining notes are on the crystal's structure and ground state.", "Without a U, r²SCAN+rVV10 can turn an insulating sulfide or selenide with moments into a metal, as r²SCAN did GaV₄S₈ in our tests, though most such metals had no gap in HSE06 either.", "r²SCAN+rVV10 can give a metal moments that are too large, or that the real one lacks, and can choose the wrong order."], "caution": "Some of these results are doubtful; see the notes after them.", "values": {"sites": {"Ni": {"Vzz_1e21_V_per_m2": 0.85, "asymmetry": 0.32, "isotope": "61Ni", "quadrupole_coupling_size_MHz": 3.34, "highest_NQR_line_MHz": 1.7}, "Cr": {"Vzz_1e21_V_per_m2": 0.76, "asymmetry": 0.59, "Vzz_axis": "at 32° to its shortest bond (to Se)", "isotope": "53Cr", "quadrupole_coupling_size_MHz": 2.75, "highest_NQR_line_MHz": 1.45}, "Se1": {"Vzz_1e21_V_per_m2": 2.8, "asymmetry": 0.08}, "Se2": {"Vzz_1e21_V_per_m2": -20.4, "asymmetry": 0.3}, "Se3": {"Vzz_1e21_V_per_m2": 17.4, "asymmetry": 0.3}}}, "structure": {"cell": {"a": 11.402, "b": 3.51, "c": 11.39, "beta": 128.36}, "sites": [["Ni", "4i", 0.3325, 0, 0.6661], ["Cr", "2a", 0, 0, 0], ["Se", "4i", 0.1014, 0, 0.4212], ["Se", "4i", 0.2464, 0, 0.2555], ["Se", "4i", 0.4233, 0, 0.0955]], "relaxed_in": "r²SCAN+rVV10", "starting_structure": "a calculated one from the Alexandria database"}, "ground_state": {"method": "r²SCAN+rVV10", "program": "our DFT code", "energy_above_hull_meV_per_atom": 39, "magnetic_order": "ferromagnetic", "kind_of_order_is_decided_in_this_method": false}, "notes_on_the_results": {"notes": ["By Löwdin's projections, Cr's d orbitals hold 4.80 electrons, and dxy + dx²−y² − (dxz + dyz)/2 − dz² is +0.04, with z along the axis of Vzz. These counts move charge from anions to cations, so they compare only between sites with like neighbours, and to about 0.03 electron. A positive imbalance makes Vzz more positive, but uneven p orbitals, which aren't counted, often outweigh it.", "At Ni, Se1, Se2 and Se3, a coarser mesh of k-points may change the gradient by up to a quarter, or by 0.04 × 10²¹ V/m² where it is small.", "The remaining notes are on the crystal's structure and ground state.", "The magnetic order is undecided, since the lowest states are too close to rank with confidence."]}, "run_times": {"this_property": ["Our DFT code, r²SCAN+rVV10 single point with electric field gradients, 2 runs (9 atoms, spin-polarised): 1.8 min (1,080 k-points) and 2.8 min (2,304 k-points) on 16 vCPUs (AMD EPYC).", "Our DFT code, r²SCAN+rVV10 single point (9 atoms, 960 k-points, spin-polarised): 99 s on 16 vCPUs (AMD EPYC).", "Together these used 1.7 vCPU-hours."]}}